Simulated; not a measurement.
{"formula": "SrSbO2Br", "space_group": "Cmcm", "property": "refractive index and optical absorption", "method": {"name": "r²SCAN by independent particles, moved to HSE06's gap, without excitons, local fields, phonons or spin–orbit coupling", "program": "dft", "known_error": "In our tests on 54 crystals with direct gaps over 1.2 eV, it missed the refractive index measured below the gap by 3% on average, while Abbe numbers were about a quarter too high, and absorption near the edge was often only half the measured."}, "notes": ["If p, d or f levels of Sb form a band edge, spin–orbit coupling mixes them, which can brighten a weak or forbidden transition, though not one that parity forbids, and can shrink the spread between polarisations.", "The onsets share the error of HSE06's gap. In our tests on 31 oxides and halides of Zn, Cd, Ga, In, Ge, Sn or Sb, HSE06's gap was nearly always narrower than the measured one, by 0.55 eV on average.", "Coordinates of k are in the reciprocal axes of the conventional cell.", "The remaining notes are on the crystal's structure and ground state.", "The gap in r²SCAN is typically 20 to 30% too narrow, by our tests."], "structure": {"cell": {"a": 5.738, "b": 12.712, "c": 5.512}, "sites": [["Sr", "4c", 0, 0.113, 0.25], ["Sb", "4c", 0, 0.4279, 0.25], ["O", "8e", 0.2769, 0, 0], ["Br", "4c", 0, 0.7559, 0.25]], "relaxed_in": "r²SCAN", "starting_structure": "a calculated one, made by putting other elements into a structure from the Materials Project or the Crystallography Open Database and relaxing it with the learned potential PET-OMat"}, "values": {"refractive_index_at_long_wavelengths": 2.02, "electronic_permittivity": 4.06, "refractive_index_at_589_nm": 2.07, "refractive_index_at_589_nm_by_polarisation": {"along a": 2.08, "along b": 2.0, "along c": 2.12}, "birefringence_at_long_wavelengths": 0.107, "birefringence_at_589_nm": 0.115, "abbe_number": 27, "onset_of_direct_absorption_at_1_per_μm_eV": 4.69, "onset_above_band_gap_eV": 0.74, "onset_of_direct_absorption_at_10_per_μm_eV": 5.14, "direct_absorption_at_589_nm_per_μm": 0, "efficiency_of_an_ideal_solar_cell_0.5_μm_thick_by_direct_absorption_percent": 0.0}, "ground_state": {"method": "r²SCAN", "program": "dft", "energy_above_hull_meV_per_atom": 0, "magnetic_order": "none"}, "notes_on_the_results": {"notes": ["Every transition is moved up by 0.58 eV, which makes the least direct gap 4.09 eV, as in HSE06. The band gap in HSE06 is 3.95 eV, and without phonons nothing is absorbed between the two.", "The transition across r²SCAN's least direct gap, at a point near k = (0.4, 0.05, 0), is forbidden or nearly so: its Kane energy 2|p|²/m is under 0.01 eV. The first transition at that point whose mean Kane energy is 1 eV or more lies 1.33 eV higher.", "Direct absorption that is under 1 per μm, but can still matter in a thick piece, begins at the least direct gap of 4.09 eV.", "Some polarisation reaches 1 per μm at 4.47 eV, and at 5.19 eV all of them do, a spread of 0.72 eV. By axis, it is first reached at 5.19 eV along a, 4.68 eV along b and 4.47 eV along c.", "Up to 11 eV, the mean ε₂, smoothed by 0.1 eV, has peaks of 4.9 at 5.9 eV, 6.5 at 6.8 eV and 5.1 at 10.0 eV."]}, "run_times": {"this_property": ["HSE06 single point with band energies (10 atoms, 36 k-points, bands at 4 k-points): 7 s on 16 vCPUs (AMD EPYC).", "r²SCAN single point with independent-particle optics (10 atoms, 96 k-points, 48-point k-mesh for the optics, 94 bands, k·p interpolation between the k-points): 55 s on 4 vCPUs (Intel Xeon).", "r²SCAN single point with independent-particle optics (10 atoms, 96 k-points, 1 k-point for the optics, 31 empty bands): 18 s on 4 vCPUs (Intel Xeon).", "Together these used 6.7 vCPU-minutes."]}}